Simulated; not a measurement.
{"formula": "Zr4Co2In3Ga2", "space_group": "P2/m", "property": "Bader charges", "method": {"name": "r²SCAN, with Bader's analysis of the density", "program": "our DFT code", "known_error": "In our tests on over 100 crystals, our DFT code's and VASP's mean charges of an element differed by 0.01 e in the median, and by about 0.3 e at most, in perchlorates, where our DFT code's match a calculation with all the electrons."}, "notes": ["Sites are numbered by element in the order of the structure's list, and are given only where an element's atoms differ by 0.05 e or more.", "A Bader charge is not an oxidation state: in a salt it's usually smaller, and in an alloy it also counts how the atoms share the space.", "Our own script averages the atoms' charges, and gives any maximum of the density on a bond between two like atoms of a non-metal or metalloid to those atoms.", "Electrons between the atoms, as in an electride, count as an atom's unless the density has a maximum there.", "The remaining notes are on the crystal's structure and ground state.", "r²SCAN puts the magnetic metals Cr, Fe and Co too low in energy beside many of their compounds, so one that has been made can seem unstable, most of all where that element is among its competing phases.", "r²SCAN can give a metal moments that are too large, or that the real one lacks, and can choose the wrong order."], "values": {"mean_charges_e": {"Zr": 1.34, "Co": -1.24, "In": -0.47, "Ga": -0.73}, "charges_of_unlike_sites_e": {"Zr1": 1.38, "Zr2": 1.29, "In1": -0.41, "In2": -0.51}, "mean_basin_volumes_Å3": {"Zr": 15.4, "Co": 16.6, "In": 24.6, "Ga": 20.9}}, "structure": {"cell": {"a": 7.351, "b": 3.248, "c": 8.814, "beta": 92.67}, "sites": [["Zr", "2m", 0.2942, 0, 0.5702], ["Zr", "2m", 0.3344, 0, 0.1364], ["Co", "2n", 0.4311, 0.5, 0.3609], ["In", "1b", 0, 0.5, 0], ["In", "2n", 0.0516, 0.5, 0.3297], ["Ga", "2n", 0.3405, 0.5, 0.8528]], "relaxed_in": "r²SCAN", "starting_structure": "a calculated one, made by putting other elements into a structure from the Materials Project or the Crystallography Open Database and relaxing it with the learned potential PET-OMat"}, "ground_state": {"method": "r²SCAN", "program": "our DFT code", "energy_above_hull_meV_per_atom": 47, "magnetic_order": "antiferromagnetic"}, "run_times": {"this_property": ["Our DFT code, r²SCAN single point with Bader charges (22 atoms, 240 k-points, spin-polarised): 2.1 min on 16 vCPUs (AMD EPYC)."]}}